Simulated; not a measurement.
{"formula": "InSeBr", "space_group": "C2/m", "property": "refractive index and optical absorption", "method": {"name": "r²SCAN+rVV10 by independent particles, moved to HSE06's gap, without excitons, local fields, phonons or spin–orbit coupling", "program": "dft", "known_error": "In our tests on 54 crystals with direct gaps over 1.2 eV, it missed the refractive index measured below the gap by 3% on average, while Abbe numbers were about a quarter too high, and absorption near the edge was often only half the measured."}, "notes": ["Local fields would lower the index and the absorption most for light polarised perpendicular to its layers. In our tests on four layered semiconductors, that index less the one within the layers was 0.2 to 0.6 too high, so a large birefringence may be half the real one, and a small one many times too small or of the wrong sign.", "The onsets share the error of HSE06's gap. In our tests on 150 semiconductors to which it gave 1 to 4 eV, HSE06 missed the measured gap by 0.3 eV on average, and was up to about 1 eV too narrow in ionic ones.", "The remaining notes are on the crystal's structure and ground state.", "The gap in r²SCAN+rVV10 is typically 20 to 30% too narrow, by our tests."], "structure": {"cell": {"a": 14.389, "b": 4.136, "c": 7.283, "beta": 121.26}, "sites": [["In", "4i", 0.141, 0, 0.4826], ["Se", "4i", 0.3638, 0, 0.739], ["Br", "4i", 0.1031, 0, 0.7888]], "relaxed_in": "r²SCAN+rVV10", "starting_structure": "a calculated one from the Open Quantum Materials Database"}, "values": {"refractive_index_at_long_wavelengths": 2.27, "electronic_permittivity": 5.17, "refractive_index_at_589_nm": 2.43, "refractive_index_at_589_nm_by_polarisation": {"at 6° from a": 2.41, "along b": 2.44, "nearly perpendicular to the ab plane": 2.46}, "birefringence_at_long_wavelengths": 0.039, "birefringence_at_589_nm": 0.051, "abbe_number": null, "onset_of_direct_absorption_at_1_per_μm_eV": 2.38, "onset_above_band_gap_eV": 0.13, "onset_of_direct_absorption_at_10_per_μm_eV": 3.52, "direct_absorption_at_589_nm_per_μm": 0, "efficiency_of_an_ideal_solar_cell_0.5_μm_thick_by_direct_absorption_percent": 13.4}, "ground_state": {"method": "r²SCAN+rVV10", "program": "dft", "energy_above_hull_meV_per_atom": 46, "magnetic_order": "none"}, "notes_on_the_results": {"notes": ["Every transition is moved up by 0.49 eV, which makes the least direct gap 2.26 eV, as in HSE06. That is also its band gap.", "The transition across r²SCAN+rVV10's least direct gap, at Γ, is allowed: its Kane energy 2|p|²/m is 1.93 eV, as a mean over polarisations.", "Some polarisation reaches 1 per μm at 2.27 eV, and at 3.20 eV all of them do, a spread of 0.93 eV. The first polarisation lies at 55° from c and the last at 26° from a, 88° apart.", "Up to 9 eV, the mean ε₂, smoothed by 0.1 eV, has peaks of 5.8 at 5.0 eV and 8.9 at 6.6 eV.", "The mean index rises by 0.1360 from 656 to 486 nm, for an Abbe number of 10.6, which doesn't count, since the crystal absorbs at or near those wavelengths.", "Sunlight (AM1.5G) offers 9.7 mA/cm² above the band gap of 2.26 eV, of which a film 500 nm thick on a mirror, with no reflection at its front, absorbs 7.5. With only the radiative loss of a perfect absorber with that gap, a film's efficiency would be 13.4%.", "The remaining notes are on the crystal's structure and ground state.", "The crystal lies 46 meV per atom above another structure of this formula, one built by analogy with a form of InTeBr, in space group P2_1/c."]}, "run_times": {"this_property": ["HSE06 single point with band energies (6 atoms, 48 k-points, bands at 4 k-points): 17 s on 16 vCPUs (Intel Xeon).", "r²SCAN+rVV10 single point with independent-particle optics (6 atoms, 96 k-points, 48-point k-mesh for the optics, 69 bands, k·p interpolation between the k-points): 74 s on 4 vCPUs (Intel Xeon).", "r²SCAN+rVV10 single point with independent-particle optics (6 atoms, 96 k-points, 1 k-point for the optics, 13 empty bands): 35 s on 4 vCPUs (Intel Xeon).", "Together these used 12 vCPU-minutes."]}}